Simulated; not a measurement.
{"formula": "BSeS", "space_group": "P-1", "property": "refractive index and optical absorption", "method": {"name": "r²SCAN+rVV10 by independent particles, moved to HSE06's gap, without excitons, local fields, phonons or spin–orbit coupling", "program": "dft", "known_error": "In our tests on 54 crystals with direct gaps over 1.2 eV, it missed the refractive index measured below the gap by 3% on average, while Abbe numbers were about a quarter too high, and absorption near the edge was often only half the measured."}, "notes": ["Local fields would lower the index and the absorption most for light polarised perpendicular to its chains.", "The onsets share the error of HSE06's gap. In our tests on 150 semiconductors to which it gave 1 to 4 eV, HSE06 missed the measured gap by 0.3 eV on average, and was up to about 1 eV too narrow in ionic ones.", "Coordinates of k are in the reciprocal axes of the conventional cell.", "The remaining notes are on the crystal's structure and ground state.", "The gap in r²SCAN+rVV10 is typically 20 to 30% too narrow, by our tests."], "values": {"refractive_index_at_long_wavelengths": 2.25, "electronic_permittivity": 5.05, "refractive_index_at_589_nm": 2.39, "refractive_index_at_589_nm_by_polarisation": {"at 30° from a": 1.88, "at 6° from b": 2.42, "at 39° from c": 2.77}, "birefringence_at_long_wavelengths": 0.723, "birefringence_at_589_nm": 0.891, "abbe_number": 9.8, "onset_of_direct_absorption_at_1_per_μm_eV": 2.95, "onset_above_band_gap_eV": 0.29, "onset_of_direct_absorption_at_10_per_μm_eV": 3.07, "direct_absorption_at_589_nm_per_μm": 0, "efficiency_of_an_ideal_solar_cell_0.5_μm_thick_by_direct_absorption_percent": 4.9}, "structure": {"cell": {"a": 4.104, "b": 5.675, "c": 6.256, "alpha": 87.86, "beta": 78.85, "gamma": 71.41}, "sites": [["B", "2i", 0.1336, 0.0655, 0.3499], ["Se", "2i", 0.3621, 0.1929, 0.097], ["S", "2i", 0.1312, 0.7486, 0.4068]], "relaxed_in": "r²SCAN+rVV10", "starting_structure": "a calculated one from the Alexandria database"}, "ground_state": {"method": "r²SCAN+rVV10", "program": "dft", "energy_above_hull_meV_per_atom": 74, "magnetic_order": "none"}, "notes_on_the_results": {"notes": ["Every transition is moved up by 0.70 eV, which makes the least direct gap 2.87 eV, as in HSE06. The band gap in HSE06 is 2.66 eV, and without phonons nothing is absorbed between the two.", "The transition across r²SCAN+rVV10's least direct gap, at the zone-boundary point k = (0, 0.5, −0.5), is weak: its Kane energy 2|p|²/m is 0.26 eV, as a mean over polarisations. The first transition at that point whose mean Kane energy is 1 eV or more lies 0.15 eV higher.", "Some polarisation reaches 1 per μm at 2.89 eV, and at 3.45 eV all of them do, a spread of 0.56 eV. The first polarisation lies at 31° from a and the last at 43° from c, 77° apart.", "Up to 10 eV, the mean ε₂, smoothed by 0.1 eV, has peaks of 2.5 at 3.5 eV, 7.1 at 5.8 eV and 6.7 at 9.1 eV.", "Sunlight (AM1.5G) offers 4.4 mA/cm² above the band gap of 2.66 eV, of which a film 500 nm thick on a mirror, with no reflection at its front, absorbs 2.3 by direct transitions. With only the radiative loss of a perfect absorber with that gap, a film's efficiency would be 4.9%."]}, "run_times": {"this_property": ["HSE06 single point with band energies (6 atoms, 84 k-points, bands at 6 k-points): 10 s on 16 vCPUs (AMD EPYC).", "r²SCAN+rVV10 single point with independent-particle optics (6 atoms, 140 k-points, 51 bands, k·p interpolation between the k-points): 32 s on 4 vCPUs (AMD EPYC).", "r²SCAN+rVV10 single point with independent-particle optics (6 atoms, 140 k-points, 1 k-point for the optics, 11 empty bands): 18 s on 4 vCPUs (AMD EPYC).", "Together these used 6.0 vCPU-minutes."]}}